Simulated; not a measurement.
{"formula": "PdB2O4", "space_group": "I-42d", "property": "point defect", "of": {"defect": "Pd vacancy", "site": ["Pd", "4a", 0, 0, 0]}, "method": {"name": "HSE06 supercell at one k-point, with the atoms held where r²SCAN left them after a search in PBEsol, and corrected for its size", "program": "VASP 6.6.1, with our DFT code for the band gap and the permittivities, and pydefect 0.10.1 for the correction", "known_error": "This sort of defect wasn't checked systematically, but donors' levels deeper than 0.1 eV were 0.3 eV from measured ones on average, and anion vacancies' 0.5 eV; it binds localised holes less deeply than our study in r²SCAN, by up to 2 eV in the widest gaps."}, "notes": ["At a charge of 0 or above, the vacancy's holes can bond the anions around it in many ways. So further starting structures brought those anions together, or moved one towards the empty site. The most promising new structures, if any, were also relaxed in r²SCAN, and count where it finds them clearly lower. A still lower one isn't ruled out.", "In such a compound of Pd, HSE06's gap may be too wide as well as too narrow, and the levels' depths err with it.", "The remaining notes are on the crystal's structure and ground state.", "In our tests on compounds of Rh, Ir, Pd, Pt or Au with oxygen or a halogen, the gap in r²SCAN was typically 30 to 50% narrower than HSE06's, which may itself be too wide."], "structure": {"cell": {"a": 11.685, "c": 5.709}, "sites": [["Pd", "4a", 0, 0, 0], ["Pd", "8d", 0.4196, 0.25, 0.125], ["B", "8d", 0.9992, 0.25, 0.125], ["B", "16e", 0.1483, 0.6846, 0.4465], ["O", "8d", 0.2487, 0.25, 0.125], ["O", "8d", 0.5893, 0.25, 0.125], ["O", "16e", 0.0698, 0.6625, 0.248], ["O", "16e", 0.0736, 0.1872, 0.2913]], "relaxed_in": "r²SCAN", "starting_structure": "a measured one from the Crystallography Open Database"}, "values": {"host_band_gap_eV": 2.92, "stable_charges": [0, -1, -2], "further_charges_may_be_stable": true, "transition_levels": [{"charges": "0/-1", "above_valence_band_eV": null, "below_conduction_band_eV": null}, {"charges": "-1/-2", "above_valence_band_eV": 0.79, "below_conduction_band_eV": 2.13}]}, "ground_state": {"method": "r²SCAN", "program": "our DFT code", "energy_above_hull_meV_per_atom": 0, "magnetic_order": "none"}, "notes_on_the_results": {"notes": ["Charges from +2 to −2 were calculated, in a supercell of 126 atoms whose images lie 11.7 Å apart. There, at one mean-value k-point, away from Γ, VASP relaxed 20 defect structures with PBEsol, and then, with r²SCAN, the best at each charge that the defect held. A relaxation stops, often at its first step in the second functional, once it is predicted to gain under 4 meV more in the first or 8 meV in the second, and that gain is counted. One that runs out of steps may have up to 50 meV left. The size correction (after Kumagai and Oba) uses a static permittivity of 6.3 to 6.5 by axis. Of two sites it is on the one that is lowest at a charge of −2, by 0.59 eV in PBEsol. Its other charges were started only there, and on another site its levels may differ.", "VASP then ran HSE06 on two of the defect's structures and on the perfect cell, with the atoms held. Those are the states that were stable in r²SCAN or might become so, and the hybrid hasn't tested any other charge. The valence-band top is the perfect cell's highest level, moved by r²SCAN's step from its k-point to the true top, and the gap of 2.9 eV is HSE06's by our DFT code.", "As the Fermi level rises through the gap, the defect's charge goes from 0 to −1, then −2. (0/−1) isn't settled: at a charge of 0, a further hole may well be held like the one before it, but this method can't show by how much. (−1/−2) lies 0.79 eV above the valence-band top and 2.13 eV below the conduction-band bottom. It isn't known whether the defect can turn positive.", "Counting from the valence-band top, the study from r²SCAN's energies, in the same gap, has (0/−1) not settled; (−1/−2) at 1.26 eV. That study's energy at a charge of −1 isn't plain r²SCAN's, whose self-interaction tends to spread a carrier. The trapped hole's energy is taken from its orbital, as calculated in the same structure without that carrier.", "At a charge of −2, its 4 nearest O (at first 2.07 Å away) move about 0.1 Å outwards. At a charge of −1, with one unpaired electron and 41% of the atoms' spin on one Pd, its 4 nearest O (at first 2.07 Å away) move about 0.1 Å outwards.", "With self-interaction taken out, the study in r²SCAN traps a hole 1.26 eV from the valence-band top, at a charge of −1. Methods can differ by half an eV or more on such a carrier, even on one structure."]}, "run_times": {"this_property": ["Our DFT code, r²SCAN single point (42 atoms, 24 k-points): 22 s on 4 vCPUs (Intel Xeon).", "Our DFT code, HSE06 single point with band energies (42 atoms, 45 k-points, bands at 2 k-points): 4.4 min on 16 vCPUs (Intel Xeon).", "Our DFT code, r²SCAN single point with band energies (42 atoms, 45 k-points, bands at 4 k-points): 27 s on 4 vCPUs (Intel Xeon).", "Our DFT code, r²SCAN DFPT Γ-point phonons, permittivity and Born charges with their ground state (42 atoms, 81 k-points, further k-points of its own for the field's response): 5.7 min on 16 vCPUs (AMD EPYC).", "pydefect, finite-size charge corrections, 23 runs: 1 to 3 s each on 4 vCPUs, summing to 49 s.", "Its runs, timed or not, include those on the perfect crystal, and the semilocal search for the defect's structures."]}}